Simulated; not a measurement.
{"formula": "PaZrCo2", "space_group": "Amm2", "property": "magnetic ground state among collinear orders", "method": {"name": "r²SCAN", "program": "dft", "known_error": "On metals of V to Ni other than oxides and halides in our tests, it told rightly whether a magnet has a net moment or is an antiferromagnet in 82 of 96, made strong magnets' net moments 14% too large on average, and gave moments to 13 of 22 that have no magnetic order. Its competing phases and elements may have used any of our builds. Put on one zero, their energies agreed within 0.13 meV per atom in nine of ten, but about one magnetic run in fifty ended in another state."}, "notes": ["The moments are spins alone, and a site's is that within a sphere whose radius is about 0.4 of its atom's shortest bond.", "A label such as Co1 counts that element's sites, in the structure's order.", "The values with spin–orbit coupling rest on a further run, with no atom moved and the spins started along c. All the others leave it out.", "Few compounds of Pa have been made, so a missing competing phase is likelier than usual.", "r²SCAN puts the magnetic metals Cr, Fe and Co too low in energy beside many of their compounds, so one that has been made can seem unstable, most of all where that element is among its competing phases.", "Plain r²SCAN's moments in the antiferromagnetic metals that we tested were about right where the measured ones are large, but 1 to 2 μB too high where those are about 2 μB or less. Plain r²SCAN also gives moments, small or large, to many metals that have no magnetic order.", "DFT can miss strong correlation in the 5f bands of protactinium, so the real states at the Fermi level may be quite different."], "caution": "Some of these results are doubtful; see the notes after them.", "values": {"magnetic_order": "antiferromagnetic", "kind_of_order_is_decided_in_this_method": false, "net_moment_μB_per_formula_unit": 0.0, "site_moments_μB": {"Pa": [0.04, -0.04], "Co1": [0.51, -0.51], "Co2": [0.04, -0.04]}, "with_spin_orbit": {"sizes_of_spin_moments_μB": {"Co": {"from": 0.02, "to": 0.44}}}, "without_it_on_the_same_k_points": {"sizes_of_spin_moments_μB": {"Co": {"from": 0.03, "to": 0.53}}}, "list_of_orders": [{"order": "the ground state's order (spins opposed in all of the Co1–Co1 pairs at 3.40 Å)", "energy_meV_per_magnetic_atom": -2.8}, {"order": "no moments", "energy_meV_per_magnetic_atom": 0}]}, "structure": {"cell": {"a": 3.977, "b": 3.402, "c": 10.124}, "sites": [["Pa", "2a", 0, 0, 0], ["Zr", "2b", 0.5, 0, 0.2736], ["Co", "2a", 0, 0, 0.7199], ["Co", "2b", 0.5, 0, 0.5387]], "relaxed_in": "r²SCAN", "starting_structure": "a calculated one from the Alexandria database"}, "ground_state": {"method": "r²SCAN", "program": "dft", "energy_above_hull_meV_per_atom": 1}, "notes_on_the_results": {"notes": ["By their coarse meshes of k-points, the list's energies can be several meV off.", "The magnetic order is undecided, since the lowest states are too close to rank with confidence. The values are for one of them. Spins are opposed in all of the Co1–Co1 pairs at 3.40 Å and in none at 3.98 Å. The spins form alternating (011) layers, 3.2 Å apart. DFT often gives a metal weak moments that the real one lacks, so this one's may not be real.", "This is the lowest state found from nine collinear starts. The list's distances and energies, per magnetic atom, are from rougher runs with fewer k-points, on the structure relaxed from parallel spins. With the two compared states relaxed and with the full k-points, this state lies 1.9 meV per magnetic atom below the state without moments. The atoms that count as magnetic here are half of the Co."]}}